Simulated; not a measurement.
{"formula": "Zr3Pd4Ge4", "space_group": "Immm", "property": "electric field gradients and quadrupole couplings", "method": {"name": "r²SCAN", "program": "our DFT code", "known_error": "In our tests on 74 crystals, 83 quadrupole couplings of various elements lay typically 10% from the measured ones, and within 25% four times in five, though small ones can be far off."}, "notes": ["The gradients are for atoms at rest. Vzz is the tensor's principal value of largest size. A coupling is the size of eQVzz/h, for the isotope's tabulated quadrupole moment Q (Stone, IAEA, INDC(NDS)-0833, 2021). A site's number counts its element's sites in the structure's order.", "The gradient at Pd is what is left of large parts that cancel. In our repeats of gradients over 0.3 × 10²¹ V/m² that passed our other checks, our DFT code's and VASP's sizes differed by over a quarter at 3 of 36 sites of Pd and 12 of 55 of Pt."], "caution": "Some of these results are doubtful; see the notes after them.", "structure": {"cell": {"a": 4.047, "b": 6.911, "c": 13.401}, "sites": [["Zr", "2a", 0, 0, 0], ["Zr", "4j", 0.5, 0, 0.3766], ["Pd", "8l", 0, 0.2956, 0.3247], ["Ge", "4h", 0, 0.1922, 0.5], ["Ge", "4i", 0, 0, 0.2129]], "relaxed_in": "r²SCAN", "starting_structure": "a calculated one from the Alexandria database"}, "values": {"sites": {"Zr1": {"Vzz_1e21_V_per_m2": -2.71, "asymmetry": 0.83, "isotope": "91Zr", "quadrupole_coupling_size_MHz": 11.5, "highest_NQR_line_MHz": 3.14}, "Zr2": {"Vzz_1e21_V_per_m2": -3.69, "asymmetry": 0.95, "isotope": "91Zr", "quadrupole_coupling_size_MHz": 15.7, "highest_NQR_line_MHz": 4.19}, "Pd": {"Vzz_1e21_V_per_m2": -1.91, "asymmetry": 0.43, "isotope": "105Pd", "quadrupole_coupling_size_MHz": 30.5, "highest_NQR_line_MHz": 8.84}, "Ge1": {"Vzz_1e21_V_per_m2": 9.04, "asymmetry": 0.38, "Vzz_axis": "along b (towards a neighbouring Ge)", "isotope": "73Ge", "quadrupole_coupling_size_MHz": 42.9, "highest_NQR_line_MHz": 7.06}, "Ge2": {"Vzz_1e21_V_per_m2": -4.38, "asymmetry": 0.58, "Vzz_axis": "along a", "isotope": "73Ge", "quadrupole_coupling_size_MHz": 20.8, "highest_NQR_line_MHz": 3.36}}}, "ground_state": {"method": "r²SCAN", "program": "our DFT code", "energy_above_hull_meV_per_atom": 51, "magnetic_order": "none"}, "notes_on_the_results": {"notes": ["By Löwdin's projections, Ge1's p orbital along the axis of Vzz holds 0.92 electrons, and the two across it 1.12 each on average; Ge2's p orbital along the axis of Vzz holds 1.11 electrons, and the two across it 1.02 each on average. These counts move charge from anions to cations, so they compare only between sites with like neighbours, and to about 0.03 electron. In our tests an imbalance of under 0.2 electron followed the gradient poorly.", "At Zr1, Zr2 and Pd, a coarser mesh of k-points may change the gradient by up to a quarter, or by 0.04 × 10²¹ V/m² where it is small.", "Where the asymmetry is near 1, Vzz's sign and axis say little."]}, "run_times": {"this_property": ["Our DFT code, r²SCAN single point with electric field gradients (11 atoms, 1,024 k-points): 25 s on 16 vCPUs (Intel Xeon).", "Our DFT code, r²SCAN single point with electric field gradients (11 atoms, 480 k-points): 49 s on 4 vCPUs (Intel Xeon).", "Our DFT code, r²SCAN single point (11 atoms, 480 k-points): 60 s on 4 vCPUs (Intel Xeon).", "Together these used 14 vCPU-minutes."]}}